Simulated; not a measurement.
{"formula": "Mo2Co3Ir3", "space_group": "Pm", "property": "relaxed structure and formation energy", "method": {"name": "r²SCAN", "program": "dft", "known_error": "On magnetic metals in our tests, it missed measured formation enthalpies by 0.08 eV per atom and volumes by 2% on average. Its competing phases and elements may have used any of our builds. Put on one zero, their energies agreed within 0.13 meV per atom in nine of ten, but about one magnetic run in fifty ended in another state."}, "notes": ["A learned potential took the relaxation's first steps, and DFT finished it. No distortion of lower symmetry was looked for, except any that an order of spins or orbitals brings, so the crystal may be unstable against one.", "The values with spin–orbit coupling rest on a further run, with no atom moved and the spins started along c. All the others leave it out.", "The hull is built from a list of measured and predicted phases of these elements, in the same method. Most of those were relaxed by a learned potential and then loosely by DFT, which in a few left the potential's cell as it was.", "In our tests the cohesive energies of 22 transition metals missed by 0.4 eV per atom on average, and a compound carries its elements' errors in proportion.", "The states at the Fermi level are averaged over about 0.1 eV.", "A label such as Mo1 counts that element's sites, in the structure's order.", "The formation energy is relative to bcc Mo, ferromagnetic fcc Co (lower in r²SCAN than its usual form) and fcc Ir.", "Our list of phases has no other structure of this formula, so none was compared.", "r²SCAN puts the magnetic metals Cr, Fe and Co too low in energy beside many of their compounds, so one that has been made can seem unstable, most of all where that element is among its competing phases. In our tests, the formation energies of CoSb, Co₂P, Zr₂Co, HfCo₂, FeGe, FeSi and Cr₃Si lay about 0.1 to 0.2 eV per atom above measured ones, but those of Pt's alloys with Cr or Fe (CrPt₃, FePt, FePt₃ and Fe₃Pt) lay about as far below.", "r²SCAN can give a metal moments that are too large, or that the real one lacks, and can choose the wrong order."], "values": {"formation_energy_eV_per_atom": -0.15, "energy_above_hull_meV_per_atom": 70, "cohesive_energy_eV_per_atom": 6.0, "band_gap_eV": 0.0, "states_at_fermi_level_per_eV_per_atom": 0.54, "unenhanced_sommerfeld_coefficient_mJ_per_K2_per_mol_of_atoms": 1.27, "density_g_per_cm3": 14.89, "volume_Å3_per_atom": 13.18, "magnetic_order": "antiferromagnetic", "kind_of_order_is_decided_in_this_method": true, "net_moment_μB_per_formula_unit": 0.0, "formation_energy_with_spin_orbit_eV_per_atom": -0.153, "band_gap_with_spin_orbit_eV": 0.0, "states_at_fermi_level_with_spin_orbit_per_eV_per_atom": 0.55, "dimensions_of_bonding": 3, "is_polar": true, "nearest_neighbours_Å": {"Mo–Ir": 2.57, "Co–Co": 2.58, "Co–Ir": 2.58}, "neighbours": {"Mo1 and Mo2": "6 Co at 2.58 to 2.73 Å and 6 Ir at 2.57 to 2.78 Å [anticuboctahedron]", "Co1": "4 Co (2 at 2.58, 1 at 2.65 and 1 at 2.72 Å), 4 Mo (1 at 2.58, 2 at 2.62 and 1 at 2.73 Å) and 4 Ir (1 at 2.62, 2 at 2.65 and 1 at 2.71 Å) [anticuboctahedron]", "Co2": "6 Ir (2 at 2.58, 2 at 2.64 and 2 at 2.66 Å), 4 Mo (2 at 2.63 and 2 at 2.67 Å) and 2 Co at 2.65 and 2.72 Å [anticuboctahedron]", "Co3": "2 Co at 2.58 Å, 6 Ir at 2.60 to 2.73 Å and 4 Mo (1 at 2.60, 2 at 2.62 and 1 at 2.73 Å) [anticuboctahedron]", "Ir1 and Ir2": "4 Mo at 2.59 to 2.78 Å, 6 Co at 2.60 to 2.72 Å and 2 Ir at 2.62 to 2.71 Å [anticuboctahedron]", "Ir3": "4 Mo (1 at 2.57, 2 at 2.66 and 1 at 2.75 Å), 4 Co (2 at 2.58, 1 at 2.64 and 1 at 2.73 Å) and 4 Ir (1 at 2.62, 2 at 2.69 and 1 at 2.71 Å) [anticuboctahedron]"}, "shortest_distances_of_other_pairs_Å": {"Mo–Mo": 3.71}, "lowest_mixture_of_other_formulas": [{"formula": "MoIr2", "space_group": "Pnma", "share_of_atoms": 0.375, "formation_energy_eV_per_atom": -0.361, "structure_is_from": "Alexandria"}, {"formula": "Co", "share_of_atoms": 0.375}, {"formula": "MoIr", "space_group": "Pmma", "share_of_atoms": 0.25, "formation_energy_eV_per_atom": -0.34, "structure_is_from": "the Materials Project"}], "energy_above_that_mixture_meV_per_atom": 70}, "structure": {"cell": {"a": 5.317, "b": 4.269, "c": 5.334, "beta": 119.45}, "sites": [["Mo", "1a", 0, 0, 0], ["Mo", "1b", 0.3208, 0.5, 0.6617], ["Co", "1a", 0.4804, 0, 0.9888], ["Co", "1a", 0.9883, 0, 0.4945], ["Co", "1b", 0.3277, 0.5, 0.1524], ["Ir", "1a", 0.483, 0, 0.4821], ["Ir", "1b", 0.8195, 0.5, 0.16], ["Ir", "1b", 0.8372, 0.5, 0.66]], "relaxed_in": "r²SCAN", "before_relaxation": {"source": "a calculated one from the Open Quantum Materials Database", "space_group": "Pm", "cell": {"a": 5.341, "b": 4.258, "c": 5.355, "beta": 119.59}, "sites": [["Mo", "1a", 0, 0, 0], ["Mo", "1b", 0.3223, 0.5, 0.6683], ["Co", "1a", 0.4855, 0, 0.9948], ["Co", "1a", 0.9899, 0, 0.4954], ["Co", "1b", 0.3273, 0.5, 0.1565], ["Ir", "1a", 0.4852, 0, 0.4832], ["Ir", "1b", 0.8178, 0.5, 0.1629], ["Ir", "1b", 0.8307, 0.5, 0.6567]]}}, "run_times": {"relaxation_and_ground_state": ["The learned potential PET-OMat, first guess at the structure, which DFT may not use (8 atoms): 11 s on 4 vCPUs (AMD EPYC).", "r²SCAN single point, 2 runs (8 atoms): 20 s (90 k-points, spin-polarised) and 20 s (420 k-points, light settings) on 4 vCPUs (AMD EPYC).", "r²SCAN single point, 31 runs (spin-polarised): from 13 s (8 atoms, 480 k-points, light settings) to 2.7 min (16 atoms, 240 k-points, light settings) on 16 vCPUs (AMD EPYC), summing to 19 min.", "r²SCAN relaxation, 4 runs (spin-polarised): from 33 s (8 atoms, 392 k-points, 6 steps) to 73 s (16 atoms, 180 k-points, 5 steps) on 16 vCPUs (AMD EPYC), summing to 3.5 min.", "r²SCAN single point with band energies (16 atoms, 420 k-points, bands at 276 k-points, spin-polarised): 1.7 min on 16 vCPUs (AMD EPYC).", "r²SCAN single point with density of states (16 atoms, 96 k-points, 768-point k-mesh for the density of states, spin-polarised): 54 s on 16 vCPUs (AMD EPYC).", "r²SCAN+SOC single point with density of states (16 atoms, 96 k-points, 768-point k-mesh for the density of states): 2.2 min on 16 vCPUs (AMD EPYC).", "Together these used 7.3 vCPU-hours."]}}